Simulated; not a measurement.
{"material": "amorphous SiO₂/largely crystalline HfO₂ with an oxide layer of 50% Mo and 50% Ti", "family": "dipole layers between amorphous silica and largely crystalline hafnia", "design": {"dopant": "Mo", "codopant": "Ti", "share": 50}, "added_cations_1e14_per_cm2": {"Mo": 3.63, "Ti": 3.63}, "method": "Learned potentials made this structure. NEP89 quenched the two films, and PET-MAD relaxed them, and then, with every mass set to 25 u, melted the middle of the stack at 5000 K, held it at 3200 K for 4.5 ps, cooled it to 1400 K in 9 ps and then to 100 K, and relaxed it. r²SCAN at 500 eV (PAW, Γ point, dipole correction) then relaxed it for up to 12 steps, towards 0.12 eV/Å. Atoms tagged 0 stayed where the potentials put them, and those tagged 2 moved as one body. The undoped stacks' and crystalline oxides' values were calculated beforehand in the DFT code, with the same PAW files. A threshold shift is the vacuum step of a blank, which is the same stack with a layer of HfO₂, less this stack's.", "check_against_measurements": "This method missed its check: for six elements, differences between mean shifts were 0.32 V off, where 0.25 was allowed and predicting no change gives 0.44. That supports a large change's direction, and not its size. The other quantities are unchecked. No measured shift was compared for Mo. Measured with Ti alone, in other stacks: about +0.25 V for 1 nm of its oxide (Maeng et al., Applied Physics Letters 96, 082905, 2010).", "limits": "There is no silicon channel, gate metal or fixed charge, and the layer was put at the interface by hand. The potentials have no explicit long-range electrostatics. PET-MAD's energies favour large dipoles more than r²SCAN's do, so it probably exaggerates differences between layers. The slab's free faces can set its gap. The melt's height is fixed by an assumed volume for each oxide, which the added thickness mostly repeats.", "note": "This is one small glass. Its step scatters from glass to glass by 0.6 to 1.2 V, depending on the layer, so only the mean of many is a prediction. A state's shares are as the DFT code divides it among the atoms, and another division would give other shares.", "zero_of_the_shifts": "The blank only adds HfO₂ to HfO₂, which should shift nothing, yet its vacuum step lies 0.26 ± 0.05 V from that of the stack with no layer, for an unknown cause. So the zero of these shifts is unsure by about that much, and those from the blank were mostly more negative than the measured ones.", "threshold_shift_of_all_cells_V": {"mean": -0.268, "standard_error": 0.067, "cells": 127, "mean_from_the_stack_with_no_layer": -0.002}, "r2SCAN": {"vacuum_step_hafnia_less_silica_eV": -2.309, "slab_gap_eV": 2.376, "highest_filled_state_shares": {"O": 0.96, "Si": 0.03, "Hf": 0.0, "Ti": 0.01, "Mo": 0.0}, "lowest_empty_state_shares": {"O": 0.35, "Si": 0.0, "Hf": 0.05, "Ti": 0.06, "Mo": 0.54}, "threshold_shift_V": 1.561, "largest_force_left_eV_per_angstrom": 0.098, "dopants": {"Mo": {"effective_coordination_number": 4.04, "oxygen_bond_angstrom": 1.797, "share_of_its_oxygens_on_Si": 0.06, "share_of_its_oxygens_on_Hf": 0.56}, "Ti": {"effective_coordination_number": 4.33, "oxygen_bond_angstrom": 1.84, "share_of_its_oxygens_on_Si": 0.25, "share_of_its_oxygens_on_Hf": 0.44}}, "Si_O_Si_bridges": 45, "oxygens_on_one_Si": 6, "O_O_bonds": 0}, "structure_from_the_learned_potentials": {"cell_angstrom": [10.5, 10.5, 30.0], "elements": "O Si Si O Si Si O O O O O O O O Si Si O Si O O Si O Si O O O O O O O O O Si Si Si Si O Si O O O O O O O O O Si Si Si O O Si O Si Si Si O O Si O Si O O O O O O O O Si O O O O Hf O Hf Hf O O Hf O O Hf O O O O O O O O O Hf O O O O Hf Hf O Hf Hf Hf O O Hf O Hf O O Hf Hf Hf O Hf O Hf Hf O Hf O O O O O O O O O O O O Hf O O Hf O O Hf Hf O O Ti O O Mo O O O O Ti O O O O O Mo O Ti Mo O O O O O O O Ti Mo O", "tags": "0011110101001001111010101000011110000011100111111000010001011110000010012121122121112112222211121212122112222122222112121111111221211112222112121111111111111111111111111111", "positions_angstrom": [[3.792, 8.636, 7.783], [7.759, 6.128, 6.05], [9.823, 1.211, 9.636], [5.911, 8.634, 12.5], [0.137, 8.686, 9.094], [2.184, 9.376, 11.154], [2.529, 9.743, 5.854], [4.124, 4.922, 9.928], [0.84, 8.974, 7.657], [9.689, 7.384, 9.041], [9.82, 1.981, 8.185], [0.315, 0.647, 6.165], [1.29, 8.416, 10.205], [5.934, 2.507, 5.759], [5.158, 8.145, 8.524], [7.524, 8.409, 12.443], [6.822, 4.875, 12.236], [3.186, 1.153, 9.217], [1.514, 1.78, 13.48], [5.305, 6.587, 8.142], [0.562, 1.073, 12.343], [7.894, 6.068, 7.661], [5.283, 5.042, 12.82], [7.062, 10.428, 5.713], [9.414, 4.92, 12.386], [6.581, 5.103, 5.601], [7.075, 1.338, 7.911], [5.059, 8.904, 5.476], [7.426, 7.683, 5.64], [5.049, 8.192, 10.111], [3.266, 8.533, 11.998], [8.433, 1.534, 10.394], [8.162, 5.488, 11.529], [0.003, 4.905, 6.188], [1.467, 10.311, 6.938], [2.9, 5.617, 5.983], [6.392, 8.9, 7.781], [5.436, 4.038, 6.067], [4.475, 3.764, 12.189], [4.689, 6.389, 12.14], [5.845, 2.888, 10.059], [0.161, 3.307, 6.035], [8.515, 2.015, 5.862], [6.247, 0.343, 10.276], [1.181, 10.085, 12.203], [0.456, 1.622, 10.774], [3.155, 2.506, 10.149], [7.476, 0.581, 11.317], [6.06, 1.52, 9.174], [7.073, 1.446, 6.293], [10.377, 5.223, 7.787], [4.625, 1.343, 8.491], [3.629, 8.592, 6.147], [8.575, 5.151, 9.976], [6.535, 8.962, 6.142], [9.963, 1.967, 6.565], [4.356, 5.309, 8.406], [9.489, 6.519, 18.98], [9.2, 5.596, 5.467], [4.404, 3.459, 10.601], [3.02, 10.43, 10.252], [4.719, 7.921, 11.678], [9.892, 10.1, 9.403], [1.372, 5.433, 5.515], [4.016, 4.548, 5.395], [2.956, 5.472, 7.608], [5.168, 4.098, 7.682], [2.117, 0.875, 8.012], [6.574, 9.285, 16.421], [3.246, 7.139, 5.575], [9.157, 5.873, 8.64], [6.187, 9.296, 19.131], [4.346, 7.516, 24.605], [8.49, 3.18, 14.599], [0.848, 10.33, 24.56], [7.848, 7.964, 19.48], [4.341, 9.197, 20.967], [0.848, 3.711, 23.07], [4.348, 8.962, 23.083], [8.814, 0.361, 15.509], [6.1, 5.126, 22.588], [2.682, 5.171, 20.462], [9.541, 3.516, 19.166], [7.924, 9.26, 21.011], [4.347, 3.71, 23.072], [5.074, 5.134, 14.424], [0.838, 4.042, 14.577], [6.1, 10.375, 22.598], [0.847, 5.076, 24.545], [7.845, 10.33, 24.559], [7.85, 5.077, 24.545], [2.598, 5.124, 22.589], [6.275, 6.766, 18.968], [0.974, 1.314, 20.563], [2.596, 10.403, 20.463], [7.845, 2.272, 24.601], [2.493, 3.786, 19.021], [7.845, 7.517, 24.603], [6.059, 2.19, 19.652], [6.097, 6.372, 24.175], [4.196, 2.593, 18.828], [4.346, 2.27, 24.603], [0.848, 8.964, 23.085], [0.841, 2.556, 18.929], [9.787, 10.482, 20.401], [2.598, 2.596, 22.787], [9.598, 7.849, 22.793], [7.848, 8.963, 23.084], [9.596, 10.376, 22.603], [6.138, 5.311, 20.422], [6.097, 7.849, 22.792], [2.597, 10.377, 22.6], [9.597, 6.371, 24.175], [9.596, 1.129, 24.184], [2.597, 6.372, 24.175], [9.416, 9.144, 18.891], [9.383, 5.091, 20.521], [0.848, 2.272, 24.599], [9.899, 10.138, 16.93], [6.097, 1.125, 24.182], [0.711, 2.862, 16.88], [5.106, 5.56, 16.4], [1.15, 0.503, 16.042], [4.808, 4.002, 17.573], [1.144, 8.875, 17.335], [10.13, 0.931, 18.466], [7.712, 1.981, 17.462], [9.596, 2.597, 22.789], [4.352, 10.328, 24.557], [9.328, 8.111, 16.705], [4.348, 5.076, 24.545], [3.119, 9.37, 18.719], [2.506, 1.276, 18.34], [0.881, 9.244, 20.945], [4.569, 7.934, 19.049], [9.598, 5.124, 22.587], [6.096, 2.597, 22.788], [7.846, 3.711, 23.07], [2.598, 7.85, 22.792], [4.248, 6.476, 20.412], [6.026, 0.254, 20.528], [2.597, 1.127, 24.182], [7.047, 4.34, 18.775], [0.848, 7.516, 24.604], [9.602, 4.516, 14.129], [7.845, 6.476, 20.887], [7.981, 8.33, 13.984], [1.488, 2.464, 15.278], [8.067, 1.19, 20.262], [6.228, 1.211, 15.051], [3.796, 9.984, 15.829], [9.613, 1.166, 13.034], [8.146, 7.373, 15.52], [4.109, 6.992, 17.33], [7.98, 7.094, 11.624], [4.399, 3.99, 20.775], [7.799, 3.925, 21.026], [0.794, 4.33, 20.9], [5.516, 0.124, 16.188], [4.138, 1.191, 20.492], [2.529, 10.271, 17.139], [0.488, 7.223, 18.014], [3.124, 2.624, 15.622], [9.18, 6.007, 14.97], [1.644, 6.712, 19.319], [6.846, 6.415, 16.289], [7.037, 1.28, 12.687], [0.825, 6.093, 16.848], [8.169, 9.65, 11.648], [8.179, 1.451, 14.147], [7.774, 2.69, 18.986], [5.045, 0.998, 17.669]]}, "structure_after_r2SCAN": {"cell_angstrom": [10.5, 10.5, 30.0], "elements": "O Si Si O Si Si O O O O O O O O Si Si O Si O O Si O Si O O O O O O O O O Si Si Si Si O Si O O O O O O O O O Si Si Si O O Si O Si Si Si O O Si O Si O O O O O O O O Si O O O O Hf O Hf Hf O O Hf O O Hf O O O O O O O O O Hf O O O O Hf Hf O Hf Hf Hf O O Hf O Hf O O Hf Hf Hf O Hf O Hf Hf O Hf O O O O O O O O O O O O Hf O O Hf O O Hf Hf O O Ti O O Mo O O O O Ti O O O O O Mo O Ti Mo O O O O O O O Ti Mo O", "tags": "0011110101001001111010101000011110000011100111111000010001011110000010012121122121112112222211121212122112222122222112121111111221211112222112121111111111111111111111111111", "positions_angstrom": [[3.792, 8.636, 7.783], [7.759, 6.128, 6.05], [9.904, 1.197, 9.606], [6.0, 8.662, 12.531], [0.164, 8.665, 9.096], [2.262, 9.318, 11.119], [2.529, 9.743, 5.854], [4.101, 4.91, 9.923], [0.84, 8.974, 7.657], [9.696, 7.377, 9.065], [9.82, 1.981, 8.185], [0.315, 0.647, 6.165], [1.338, 8.371, 10.188], [5.934, 2.507, 5.759], [5.158, 8.145, 8.524], [7.611, 8.439, 12.375], [6.978, 4.818, 12.229], [3.192, 1.144, 9.219], [1.849, 1.833, 13.227], [5.305, 6.587, 8.142], [0.794, 1.099, 12.207], [7.894, 6.068, 7.661], [5.439, 5.064, 12.758], [7.062, 10.428, 5.713], [9.595, 5.116, 12.274], [6.581, 5.103, 5.601], [7.075, 1.338, 7.911], [5.059, 8.904, 5.476], [7.426, 7.683, 5.64], [5.136, 8.259, 10.108], [3.347, 8.485, 11.978], [8.562, 1.573, 10.41], [8.24, 5.515, 11.479], [0.003, 4.905, 6.188], [1.467, 10.311, 6.938], [2.9, 5.617, 5.983], [6.392, 8.9, 7.781], [5.436, 4.038, 6.067], [4.571, 3.797, 12.192], [4.878, 6.392, 12.03], [5.868, 2.926, 10.034], [0.161, 3.307, 6.035], [8.515, 2.015, 5.862], [6.311, 0.424, 10.307], [1.283, 10.063, 12.168], [0.631, 1.597, 10.641], [3.203, 2.468, 10.205], [7.582, 0.632, 11.294], [6.062, 1.55, 9.163], [7.073, 1.446, 6.293], [10.377, 5.223, 7.787], [4.625, 1.343, 8.491], [3.629, 8.592, 6.147], [8.581, 5.11, 9.944], [6.535, 8.962, 6.142], [9.963, 1.967, 6.565], [4.356, 5.309, 8.406], [9.97, 6.897, 18.746], [9.2, 5.596, 5.467], [4.432, 3.469, 10.605], [3.078, 10.383, 10.219], [4.832, 7.941, 11.662], [9.934, 10.084, 9.419], [1.372, 5.433, 5.515], [4.016, 4.548, 5.395], [2.956, 5.472, 7.608], [5.168, 4.098, 7.682], [2.117, 0.875, 8.012], [6.93, 9.63, 16.251], [3.246, 7.139, 5.575], [9.157, 5.873, 8.64], [6.681, 9.699, 18.93], [4.83, 7.988, 24.384], [8.968, 3.375, 14.483], [1.332, 10.802, 24.34], [8.324, 8.371, 19.277], [4.826, 9.632, 20.74], [1.332, 4.183, 22.85], [4.832, 9.434, 22.862], [9.124, 0.557, 15.394], [6.584, 5.598, 22.368], [3.143, 5.58, 20.239], [10.036, 3.933, 18.932], [8.404, 9.699, 20.792], [4.831, 4.182, 22.852], [5.306, 5.288, 14.353], [1.351, 4.212, 14.145], [6.584, 10.847, 22.378], [1.331, 5.548, 24.325], [8.33, 10.802, 24.339], [8.334, 5.549, 24.325], [3.082, 5.596, 22.369], [6.753, 7.183, 18.76], [1.424, 1.748, 20.294], [3.052, 10.838, 20.238], [8.329, 2.744, 24.38], [2.928, 4.152, 18.838], [8.329, 7.989, 24.383], [6.53, 2.593, 19.429], [6.581, 6.844, 23.955], [4.639, 2.973, 18.676], [4.83, 2.742, 24.383], [1.332, 9.436, 22.865], [1.289, 2.924, 18.581], [10.256, 10.915, 20.167], [3.082, 3.068, 22.567], [10.082, 8.321, 22.573], [8.332, 9.435, 22.864], [10.08, 10.848, 22.383], [6.61, 5.74, 20.209], [6.581, 8.321, 22.572], [3.081, 10.849, 22.38], [10.081, 6.843, 23.955], [10.08, 1.601, 23.964], [3.081, 6.844, 23.955], [9.864, 9.553, 18.672], [9.878, 5.511, 20.299], [1.332, 2.744, 24.379], [10.338, 10.417, 16.733], [6.581, 1.597, 23.962], [1.2, 3.19, 16.545], [5.514, 5.892, 16.242], [1.558, 0.779, 15.82], [5.232, 4.342, 17.387], [1.62, 9.17, 17.1], [10.605, 1.286, 18.201], [8.216, 2.428, 17.26], [10.081, 3.069, 22.569], [4.836, 10.8, 24.336], [9.816, 8.363, 16.526], [4.833, 5.548, 24.325], [3.551, 9.741, 18.515], [2.962, 1.643, 18.124], [1.353, 9.682, 20.724], [5.047, 8.344, 18.846], [10.082, 5.596, 22.367], [6.58, 3.069, 22.568], [8.33, 4.183, 22.85], [3.082, 8.322, 22.572], [4.717, 6.89, 20.189], [6.508, 0.671, 20.299], [3.081, 1.599, 23.962], [7.484, 4.762, 18.557], [1.332, 7.988, 24.384], [10.06, 4.683, 13.942], [8.333, 6.9, 20.674], [8.236, 8.365, 13.856], [1.939, 2.663, 14.945], [8.552, 1.631, 20.043], [6.625, 1.677, 15.029], [4.208, 10.357, 15.626], [9.882, 1.29, 12.931], [8.668, 7.484, 15.364], [4.564, 7.368, 17.152], [7.957, 7.106, 11.54], [4.884, 4.413, 20.552], [8.289, 4.359, 20.797], [1.272, 4.813, 20.726], [5.914, 0.489, 16.055], [4.599, 1.611, 20.319], [2.969, 10.623, 16.937], [0.978, 7.528, 17.748], [3.588, 2.766, 15.256], [9.76, 6.155, 14.891], [2.117, 7.078, 19.09], [7.321, 6.607, 16.118], [7.256, 1.33, 12.698], [1.366, 6.371, 16.62], [8.238, 9.677, 11.574], [8.496, 1.657, 14.049], [8.243, 3.135, 18.784], [5.46, 1.286, 17.583]]}, "run_times": ["melt and quench of 2 cells with the learned potential PET-MAD, 64 runs (172 atoms): 2,129 to 6,232 s each on 4 vCPUs (AMD EPYC, Intel Xeon).", "r²SCAN relaxation, 128 runs (172 atoms): 163 to 1,168 s each on 16 vCPUs (AMD EPYC, Intel Xeon).", "HSE06 single point, 4 runs (172 atoms): 788 to 1,011 s each on 16 vCPUs (AMD EPYC)."]}